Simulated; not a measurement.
{"property": "adsorption energy", "adsorbate": "EtOH", "adsorbate_name": "ethanol", "adsorbate_formula": "C2H6O", "surface": "bare MgO(100)", "series": ["Adsorption of water and the alcohols, ROH, on bare MgO(100), changing the group R", "Adsorption of ethyl compounds, EtX, on bare MgO(100), changing the head group X", "Adsorption of EtOH on bare oxides, changing the oxide"], "definition": "The energy of the slab with one adsorbate, less those of the relaxed clean slab and the free adsorbate, so that a negative one means binding. It has no zero-point, thermal or spin–orbit term.", "method": "Plane-wave PAW DFT, with a dipole correction and Gaussian smearing of 0.01 eV, extrapolated to none. r²SCAN+rVV10 relaxed the slabs at a cutoff of 570 eV with the Γ point. rev-vdW-DF2, RPBE-D3, HSE06-D3 and ωB97M-V are self-consistent single points on those structures, at 510 eV (570 for ωB97M-V). D3 is the dftd3 library's, with zero damping for RPBE and Becke–Johnson damping for HSE06. The free adsorbate is in a box, at Γ, relaxed from a conformer that the learned potential OrbMol chose. The DFT code's cutoffs are the middle of a smooth edge, and its single points have its search for lower electronic states. The slab's runs have no spin, and that with the adsorbate was tested for a magnetic state.", "slab": "The slab was cut from the bulk crystal, with 3 planes, of which the lowest is held. Its back is bare and relaxed. Its cell has 48 Mg and 48 O, and one adsorbate on one side, which is 0.71 per nm².", "search": "The learned potential PET-MAD with D3 proposed poses from 80 starts and 48 further moves. DFT took a few steps in 10 trials, and went on to relax 4. The search was for the whole molecule, and didn't look for its reactions, whose products may lie much lower. Starts were put in contact, so a barrier may lie between the gas and a structure here.", "known_errors": "Against 25 measured energies of small molecules on bare MgO, TiO₂ and ZnO, r²SCAN+rVV10 passed our check. It missed them by 0.12 eV on average (20% of their mean), always binding too strongly, and changes between like cases by 0.08 eV (23%). The other methods' errors in the energies were 9% in rev-vdW-DF2, 17% in RPBE-D3, 24% in HSE06-D3 and 19% in ωB97M-V. In 76 adsorptions of molecules on silicon and, less often, its oxide and nitride, mostly weak ones, the mean differences from our values corrected to CCSD(T) were 8% (0.05 eV) for r²SCAN+rVV10, 10% for rev-vdW-DF2, 12% for ωB97M-V, 15% for RPBE-D3 and 17% for HSE06-D3. In 70 random cases, two searches that were at least as thorough as this one differed by over 0.05 eV in five (by up to 1.2 eV, or about 50%), and in a sixth only one of them found a minimum with the molecule whole. So a lower structure is missed in a few per cent or more. In 25 cases, 1.3 to 2 times the area moved the energy by 0.02 eV on average (1%), and 0.19 at most. In 27 cases on nine crystalline faces, a slab half as thick again moved it by 0.01 eV on average (1%) and 0.08 at most, but on rutile TiO₂(110) the thickness moved it by up to 0.3 eV (12%).", "adsorption_energy_eV": {"r²SCAN+rVV10": -0.79, "rev-vdW-DF2": -0.66, "RPBE-D3": -0.74, "HSE06-D3": -0.84, "ωB97M-V": -0.74}, "agreement": "The 5 functionals agree on the sign. They span 0.18 eV, or 23% of r²SCAN+rVV10's value.", "log10_of_the_desorption_rate_per_s": {"about": "Only an estimate, which takes the binding energy for the barrier. Its prefactor of 1e16 per second is assumed, and could be off by two or three powers of ten. Each 0.1 eV of error in the energy is about another, and r²SCAN+rVV10 mostly binds too strongly, so the true rate is probably higher, and may lie outside the range. A reaction may come first.", "150 °C": {"r²SCAN+rVV10": 7, "range_over_the_functionals": [6, 8]}, "300 °C": {"r²SCAN+rVV10": 9, "range_over_the_functionals": [9, 10]}}, "in_r²SCAN+rVV10": {"geometry": {"about": "A bond here is a distance within 0.4 Å of the sum of two covalent radii, or 0.3 Å with H.", "binding": "Its O is bonded to 1 Mg of the surface. It donates 1 hydrogen bond.", "bonds_to_the_surface": {"adsorbate O (which had bonds to 1 C and 1 H) to surface Mg (which had bonds to 5 O)": {"ang": [2.18], "bond_index_ICOBI": [0.1]}}, "hydrogen_bonds_ang": [{"adsorbate O–H···O": 1.76}], "height_of_its_lowest_O_over_the_outermost_Mg_and_O_ang": 2.17, "its_most_changed_bonds_free_and_adsorbed_ang": {"O–H": [[0.96, 0.994]]}, "angles_free_and_adsorbed_deg": {"at its bonded O": [[108.3], [110.6]]}, "largest_move_in_the_slab_but_for_H_ang": {"Mg": 0.12}, "shortest_distance_to_its_periodic_images_ang": 9.0}, "parts_of_the_energy_eV": {"straining_the_slab": 0.1, "straining_the_adsorbate": 0.04, "joining_the_two_in_those_shapes": -0.93}, "rVV10's_term_within_the_whole_eV": -0.2, "bader_charges_e": {"net_on_the_adsorbate's_atoms": -0.08, "at_its_closest_bonds_before_and_after": {"adsorbate O (which had bonds to 1 C and 1 H)": [-1.11, -1.23], "surface Mg (which had bonds to 5 O)": [1.74, 1.75]}}, "dipole_of_the_free_adsorbate_debye": 1.54, "shift_of_the_vacuum_level_on_adsorption_eV": -0.11, "structure": {"about": "In Å, from the slab's nearest atom, with z along the outward normal.", "cell_ang": [[11.866, 0.0, 0.0], [0.0, 11.866, 0.0], [0.0, 0.0, 25.0]], "adsorbate": ["C -2.97 1.45 3.50", "C -1.95 0.46 3.00", "O -1.07 1.13 2.10", "H -3.53 1.87 2.65", "H -2.48 2.27 4.02", "H -3.68 0.97 4.18", "H -1.37 0.05 3.84", "H -2.45 -0.37 2.48", "H -0.49 0.48 1.62"], "nearest_atoms_of_the_slab": ["O 0.00 0.00 0.00", "Mg -1.54 1.56 0.01", "O -3.01 0.02 -0.06", "Mg -1.52 -1.47 -0.11", "Mg 1.47 1.53 -0.10", "Mg -4.49 1.52 -0.10", "O -3.01 3.01 -0.05", "O -0.02 3.01 -0.08", "Mg 1.47 -1.47 -0.09", "Mg -4.48 -1.45 -0.10", "O -3.00 -2.94 -0.05", "O -5.96 3.00 -0.05", "O -0.03 -2.94 -0.05", "Mg -0.03 0.04 -2.16", "O 2.94 0.03 -0.05"]}}, "orbital_levels_from_the_vacuum_eV": {"about": "A thin slab's edges differ from a thick crystal's, and may be those of either face. An empty level within 1.2 eV of the vacuum is left out.", "r²SCAN+rVV10": {"clean_slab_over_the_whole_zone": {"highest_filled": -5.45, "lowest_empty": -1.36}, "free_adsorbate": {"highest_filled": -6.51}, "with_the_adsorbate_on_the_mesh": {"highest_filled": -5.34, "lowest_empty": -1.24, "shares_of_those_on_the_adsorbate": [0.0, 0.08]}}, "HSE06": {"clean_slab_over_the_whole_zone": {"highest_filled": -6.1, "lowest_empty": -1.22}, "free_adsorbate": {"highest_filled": -7.46}, "with_the_adsorbate_on_the_mesh": {"highest_filled": -6.0, "shares_of_those_on_the_adsorbate": [0.0]}}}, "runs_below": "They are those on the slab with its adsorbate, and any that ran out of memory. The references' had like inputs, and are left out with their warnings. The first steps were stopped after six on purpose, which the DFT code can call a failure.", "run_times": ["search for poses with the learned potential PET-MAD-S 1.6.0 and D3 (105 atoms): 707 s on 16 vCPUs (Intel Xeon).", "r²SCAN+rVV10 first steps from several poses in the DFT code, 3 runs (105 atoms): 228 to 387 s each on 8 vCPUs (AMD EPYC).", "r²SCAN+rVV10 relaxation, 4 runs (105 atoms): 60 to 281 s each on 8 vCPUs (AMD EPYC).", "r²SCAN+rVV10 single point, 2 runs (105 atoms): 174 to 232 s each on 8 vCPUs (AMD EPYC).", "rev-vdW-DF2 and RPBE single points (105 atoms): 63 s on 8 vCPUs (AMD EPYC).", "HSE06 single point (105 atoms): 13 s on one H200.", "ωB97M-V single point (105 atoms): 18 s on one H200."]}